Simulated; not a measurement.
{"formula": "Ca2VH6", "space_group": "Fm-3m", "property": "altermagnetism and spin splitting", "method": {"name": "r²SCAN", "program": "dft", "known_error": "Its classing of a given order agreed with a second analysis for all 137 antiferromagnets in our tests, so it is as sure as the calculated order and structure."}, "notes": ["These values belong to the calculated collinear order, which may well not be the real one, and another order would have others.", "The remaining notes are on the crystal's structure and ground state.", "r²SCAN can choose the wrong magnetic order, or give one to a crystal that really has none."], "caution": "The crystal's structure or ground state is in some doubt; see the notes after the results.", "values": {"is_altermagnet": false, "largest_spin_moment_within_a_sphere_μB": 1.56}, "structure": {"cell": {"a": 7.294}, "sites": [["Ca", "8c", 0.25, 0.25, 0.25], ["V", "4a", 0, 0, 0], ["H", "24e", 0.2455, 0, 0]], "relaxed_in": "r²SCAN", "starting_structure": "a calculated one from the Alexandria database"}, "ground_state": {"method": "r²SCAN", "program": "dft", "energy_above_hull_meV_per_atom": 4, "magnetic_order": "antiferromagnetic"}, "notes_on_the_results": {"notes": ["In the calculated order, spins are opposed in 2/3 of the V–V pairs at 5.16 Å and in 1/3 at 7.29 Å. The real crystal's pattern can be another.", "It isn't an altermagnet, since a translation takes one spin's atoms to the other's, which makes the two spins' bands the same at every k-point. None of the orders that were searched is one.", "The remaining notes are on the crystal's structure and ground state.", "Without a U, the gap in r²SCAN of a compound with moments on an open d shell can be several times too narrow."]}}